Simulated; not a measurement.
{"formula": "Mo2FeNi", "space_group": "P4/mmm", "property": "magnetic ground state among collinear orders", "method": {"name": "r²SCAN", "program": "dft", "known_error": "On metals of V to Ni other than oxides and halides in our tests, it told rightly whether a magnet has a net moment or is an antiferromagnet in 82 of 96, made strong magnets' net moments 14% too large on average, and gave moments to 13 of 22 that have no magnetic order. Its competing phases and elements may have used any of our builds. Put on one zero, their energies agreed within 0.13 meV per atom in nine of ten, but about one magnetic run in fifty ended in another state."}, "notes": ["The moments are spins alone, and a site's is that within a sphere whose radius is about 0.4 of its atom's shortest bond.", "The polarisation is averaged over about 0.1 eV.", "Moments that are too large can reverse the polarisation's sign, as they do in iron.", "r²SCAN puts the magnetic metals Cr, Fe and Co too low in energy beside many of their compounds, so one that has been made can seem unstable, most of all where that element is among its competing phases.", "In our tests r²SCAN made most magnetic metals' net moments too large, a few by over half. A weak moment can be several times too large, and even a large one may not be real."], "caution": "Some of these results are doubtful; see the notes after them.", "structure": {"cell": {"a": 3.745, "c": 3.771}, "sites": [["Mo", "2e", 0, 0.5, 0.5], ["Fe", "1a", 0, 0, 0], ["Ni", "1c", 0.5, 0.5, 0]], "relaxed_in": "r²SCAN", "starting_structure": "a calculated one from the Alexandria database"}, "values": {"magnetic_order": "ferrimagnetic", "kind_of_order_is_decided_in_this_method": false, "net_moment_μB_per_formula_unit": 1.35, "magnetisation_T": 0.3, "site_moments_μB": {"Mo": -0.25, "Fe": 2.38, "Ni": -0.33}, "spin_polarisation_at_fermi_level_percent": 3, "list_of_orders": [{"order": "spins opposed in none of the Fe–Fe pairs at 3.74 Å and all at 3.78 Å", "energy_meV_per_magnetic_atom": -2.7}, {"order": "parallel spins on Fe with Ni opposed", "energy_meV_per_magnetic_atom": 0}, {"order": "spins opposed in none of the Fe–Fe pairs at 3.74 Å and half at 3.78 Å", "energy_meV_per_magnetic_atom": 7.1}, {"order": "spins opposed in 1/4 of the Fe–Fe pairs at 3.74 Å and all at 3.78 Å", "energy_meV_per_magnetic_atom": 16.6}, {"order": "spins opposed in all of the Fe–Fe pairs at 3.74 Å and all at 3.78 Å", "energy_meV_per_magnetic_atom": 101}]}, "ground_state": {"method": "r²SCAN", "program": "dft", "energy_above_hull_meV_per_atom": 197}, "notes_on_the_results": {"notes": ["By their coarse meshes of k-points, the list's energies can be several meV off.", "The magnetic order is undecided, since the lowest states are too close to rank with confidence. One of them has opposed spins and no net moment, and the values are for another.", "This is the lowest state found from 14 collinear starts. The list's distances and energies, per Fe, are from rougher runs with fewer k-points, on the structure relaxed from parallel spins. With the two compared states relaxed and with the full k-points, the best other state whose large spins aren't parallel lies 2.7 meV per Fe higher. The list leaves out further states, from +41 up."]}}